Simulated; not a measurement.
{"material": "amorphous Si₆₄C₃₆ at 2.618 g/cm³", "nominal_atomic_percent": {"C": 36.0, "Si": 64.0}, "how_its_cells_were_made": "Learned potentials (NEPs) cooled 6 melts of about 100 atoms (starting temperature 3400 to 3800 K) at 7.7 to 130 K/ps, at the stated density. Of several coolings of each, the amorphous one of lowest energy was annealed by the learned potential PET-MAD. The amorphous ones were 2 from NEP89 and 4 from the NEP fitted to PBEsol. VASP, in r²SCAN+rVV10 without spin, then relaxed each glass's atoms at 0 K. Springs hindered gas molecules from forming while it was hot. The density is an input. So fast a quench leaves far more dangling bonds than a real film has, and the composition may really crystallise or unmix.", "cells": 6, "density": {"method": "It's an input.", "g_per_cm3": 2.62}, "pressure": {"method": "The static pressure at that density, in r²SCAN+rVV10 by our DFT code.", "known_error": "It was within 1.5 GPa of VASP's in 19 films. It depends on the quench, and isn't a prediction of a deposited film's stress.", "gpa": -5.2}, "thermal_conductivity": {"method": "Calculated by the harmonic theory of Allen and Feldman, in r²SCAN+rVV10 without spin, by our plane-wave PAW DFT code. That relaxed each cell's atoms again at its volume, to 0.003 eV/Å, and found its force constants by perturbation theory, at 500 eV and the k-point (¼, ¼, ¼). They were interpolated to 4×4×4 wavevectors, with the long-ranged forces of the Born charges. Those forces are left out in cells 1, 2, 3 and 5, where the filled and empty levels at that k-point, which may be a defect's, lie within 0.5 eV, and the levels there are smeared by 0.05 eV. A mode's diffusivity sums its couplings to the others by the heat flux, and we gave that sum's delta function a Gaussian's standard deviation of 1.4 meV, which is four spacings of the lower half of the modes. The modes have Bose–Einstein statistics, and the structure is frozen at every temperature. Anharmonicity, the long free paths of sound waves, any electrons' heat and a film's interfaces are left out.", "known_error": "It failed its check, and can read far too low. For 17 films of silicon nitride, silicon and carbon at room temperature, it gave a median 0.7 of the measured value, and 0.4 to 1.0 for eight in ten. It told them apart no better than one constant does. Hydrogenated silicon came out at a third of the measured value, and a bulk diamond-like carbon at under a tenth. Three carbon films read 0.8 to 1.5 at room temperature, and 0.4 to 0.9 at 100 K.", "numerical_tests": "In tests on ten networks' cells, more k-points moved the value at 300 K by 1% or less, and the Born charges' forces by up to 3%. Twice the atoms raised silicon's by 11%. VASP's force constants, with our own sum, agreed within about 1% in one cell.", "cautions": ["Some of these results are doubtful; see the notes after them."], "at_300_k_w_per_m_k": 0.947, "its_standard_error_over_the_cells": 0.008, "by_cell_at_300_k_w_per_m_k": {"1": 0.909, "2": 0.947, "3": 0.955, "4": 0.96, "5": 0.954, "6": 0.956}, "thermal_diffusivity_at_300_k_mm2_per_s": 0.483, "by_temperature_w_per_m_k": {"100 K": 0.446, "150 K": 0.661, "200 K": 0.799, "250 K": 0.888, "300 K": 0.947, "400 K": 1.02, "500 K": 1.05, "600 K": 1.07}, "notes_on_the_results": {"cautions": ["In cells 3 and 5, halving or doubling the Gaussian changes the value at 300 K by 10 to 12%.", "In every cell, halving or doubling the Gaussian changes the value at 100 K by 17 to 22%."]}}, "minimum_thermal_conductivity": {"method": "Cahill and Pohl's formula, for comparison, with the speeds of sound from Voigt's averages of VASP's r²SCAN+rVV10 elastic constants. For those a learned potential proposed how the ions follow a strain.", "known_error": "For 17 films, the value at 300 K was a median 0.75 of the measured one, and 0.55 to 1.5 for eight in ten. It told them apart no better than one constant does.", "longitudinal_and_transverse_speeds_km_per_s": [9.05, 5.64], "at_300_k_w_per_m_k": 1.4, "at_high_temperature_w_per_m_k": 1.9}, "thermodynamics": {"method": "Our harmonic sums over the same r²SCAN+rVV10 modes of our DFT code, at constant volume.", "known_error": "They weren't checked against measurements. They leave out anharmonicity, expansion, the glass transition and the configurational entropy.", "heat_capacity_j_per_g_k": {"100 K": 0.213, "150 K": 0.388, "200 K": 0.538, "250 K": 0.657, "300 K": 0.749, "400 K": 0.873, "500 K": 0.947, "600 K": 0.993}, "vibrational_entropy_at_300_k_j_per_k_and_mole_of_atoms": 13.6, "zero_point_energy_mev_per_atom": 86.1}, "vibrations": {"method": "Our sums over the same harmonic r²SCAN+rVV10 modes and Allen–Feldman diffusivities of our DFT code, with the cells pooled. A participation ratio is 1 where all atoms share a mode's energy equally.", "known_error": "They weren't checked against measurements. In four cells of various glasses, VASP's wavenumbers agreed within about 5 cm⁻¹ (root mean square). So small a cell describes the lowest band poorly, and overstates a localised mode's participation ratio.", "columns": ["per cent of the modes", "their mean diffusivity in mm²/s", "per cent of the conductivity at 300 K", "their mean participation ratio at Γ", "per cent of the infrared intensity at Γ, by the Born charges of cells 4 and 6"], "by_wavenumber_per_cm": {"0 to 100": [1.1, 3.321, 11.3, 0.07, 0.0], "100 to 200": [11.1, 0.813, 26.7, 0.33, 1.2], "200 to 300": [17.2, 0.593, 28.1, 0.44, 2.0], "300 to 400": [16.8, 0.492, 20.4, 0.42, 2.3], "400 to 500": [14.3, 0.305, 9.4, 0.36, 2.7], "500 to 600": [9.2, 0.102, 1.7, 0.2, 4.2], "600 to 700": [10.5, 0.071, 1.1, 0.13, 27.1], "700 to 800": [10.6, 0.078, 1.0, 0.13, 38.1], "800 to 900": [6.7, 0.053, 0.3, 0.09, 16.8], "900 to 1000": [1.8, 0.012, 0.0, 0.03, 3.8], "1000 to 1100": [0.3, 0.003, 0.0, 0.02, 1.6], "1300 to 1400": [0.1, 0.011, 0.0, 0.03, 0.0], "1400 to 1500": [0.1, 0.004, 0.0, 0.02, 0.0]}}, "run_times": ["r²SCAN+rVV10 relaxation, perturbation theory and Allen–Feldman sums in our DFT code, 4 runs (100 atoms): 515 to 630 s each on 16 vCPUs (AMD EPYC).", "r²SCAN+rVV10 relaxation, perturbation theory with a field and Allen–Feldman sums in our DFT code, 2 runs (100 atoms): 678 to 757 s each on 16 vCPUs (AMD EPYC)."]}